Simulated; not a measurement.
{"formula": "GaAlAs2", "space_group": "P-4m2", "property": "a dopant's or impurity's charge states, levels and formation energy", "of": {"defect": "C on As's site"}, "series": ["Guests on As's site in GaAlAs2 (P-4m2)", "C on As's site in different crystals"], "results": {"r²SCAN": {"method": {"name": "r²SCAN supercell at one k-point, searched from several starting structures in PBEsol, corrected for its size, and set against HSE06's band edges, with the energies of the states that are stable or nearly so from a larger supercell of 96 atoms at four k-points", "program": "VASP 6.6.1 for the supercells and the alignment of the band edges, and our DFT code for the host's permittivities, gap in HSE06 and competing phases, with our own scripts for the search, the relaxations and the size correction", "known_error": "As it's run here, 23 levels of single acceptors were 0.20 eV from measured ones on average, or 48% of their mean depth, and mostly too deep. It gave no value for 1 more, which may be the harder ones. The tests of the method as it's run here weren't blind: the calculation, and our rules for which values count, were refined after results on those cases had been seen, though nothing was fitted to them. With earlier builds and no larger supercell, a blind test missed our pass mark on 15 acceptors, whose depths were 0.20 eV from measured ones on average (75% of the mean depth), and mostly too large. Formation energies were checked only for 8 interstitial 3d metals in Si, and were 0.43 eV (16%) from measured ones on average, and mostly too low.", "formation_energies": "They are VASP's, all raised by 0.01 eV, which is our DFT code's difference from it on single points at a charge of −1, each with its own elements. That is because VASP's PAW files here are lighter."}, "values": {"host_band_gap_in_HSE06_eV": 1.85, "stable_charges": [0, -1], "transition_levels": [{"charges": "0/-1", "rests_on": "a hydrogen-like model with r²SCAN's band mass", "above_valence_band_eV": 0.04, "below_conduction_band_eV": 1.81, "kind": "shallow acceptor"}], "formation_energy_with_fermi_level_at_valence_band_top_eV": {"0": 2.14, "-1": 2.18}, "formation_energy_with_fermi_level_in_mid_gap_eV": 1.26, "growth_for_these_energies": {"favours_the_defect": "most", "chemical_potentials_from_elements_at_0_K_eV": {"C": 0.0, "As": -0.86}, "in_equilibrium_with": ["elemental C", "solid Al₄C₃ from the Materials Project", "solid AlAs from the Materials Project"]}}, "bader_charges": {"method": "Bader's partition of r²SCAN's density in our DFT code, on VASP's structures and spins, in units of e. They are usually much smaller than formal charges.", "by_the_cell's_charge": {"−1": {"guest": -2.18, "atom_that_it_replaces": -1.45, "nearest_neighbours": [{"element": "Ga", "count": 2, "mean_charge": 0.92, "in_the_perfect_crystal": 0.79}, {"element": "Al", "count": 2, "mean_charge": 2.16, "in_the_perfect_crystal": 2.11}]}}}, "second_code": {"method": "Our DFT code repeated the stable states in r²SCAN as single points on VASP's structures and spins, with its own PAW files and its own energies of the elements. It then searched each for a lower electronic state, with the spin free and the atoms held. The structures, the band edges, any change in a larger supercell and any hydrogen-like estimate are taken from the first calculation, so those aren't checked.", "formation_energy_from_the_elements_in_mid_gap": {"VASP_eV": 2.12, "dft_eV": 2.12, "difference_as_percent": 0.4}, "search_by_charge": {"−1": "It found no state more than 0.05 eV lower."}}}, "HSE06": {"method": {"name": "HSE06 supercell at one k-point, with the atoms relaxed from where r²SCAN left them after a search in PBEsol, and corrected for its size, with r²SCAN's changes of energy in a larger supercell of 96 atoms at four k-points", "program": "Our DFT code, after the semilocal runs in VASP 6.6.1, with our own scripts for the search, the relaxations and the size correction", "known_error": "As it's run here, 22 levels of single acceptors were 0.12 eV from measured ones on average, or 29% of their mean depth. It gave no value for 2 more, which may be the harder ones. The tests of the method as it's run here weren't blind: the calculation, and our rules for which values count, were refined after results on those cases had been seen, though nothing was fitted to them."}, "values": {"host_band_gap_eV": 1.85, "stable_charges": [0, -1], "transition_levels": [{"charges": "0/-1", "rests_on": "a hydrogen-like model with r²SCAN's band mass", "above_valence_band_eV": 0.04, "below_conduction_band_eV": 1.81, "kind": "shallow acceptor"}]}}, "DD-RSH-CAM": {"method": {"name": "DD-RSH-CAM supercell at one k-point, with the atoms relaxed from where r²SCAN left them after a search in PBEsol, and corrected for its size, with r²SCAN's changes of energy in a larger supercell of 96 atoms at four k-points", "program": "Our DFT code, after the semilocal runs in VASP 6.6.1, with our own scripts for the search, the relaxations and the size correction", "known_error": "As it's run here, 20 levels of single acceptors were 0.53 eV from measured ones on average, or 122% of their mean depth, and mostly too deep. We count that as a miss. It gave no value for 4 more, which may be the harder ones. The tests of the method as it's run here weren't blind: the calculation, and our rules for which values count, were refined after results on those cases had been seen, though nothing was fitted to them."}, "values": {"host_band_gap_eV": 2.01, "stable_charges": [0, -1], "transition_levels": [{"charges": "0/-1", "rests_on": "a hydrogen-like model with r²SCAN's band mass", "above_valence_band_eV": 0.04, "below_conduction_band_eV": 1.98, "kind": "shallow acceptor"}]}}}, "agreement": "The functionals r²SCAN, HSE06 and DD-RSH-CAM agree that this defect can turn negative (an acceptor level), and that it is stable at a charge of 0 and −1. A level counts here however deep it is, and needn't dope the crystal. The one level that can be compared is (0/−1): r²SCAN, HSE06 and DD-RSH-CAM make it shallow by the same hydrogen-like model, and differ by under 1% of the gap. These results aren't independent: the hybrids start from r²SCAN's structures and spins, or from each other's, and try no other charge, and r²SCAN takes HSE06's band edges.", "formation_energy_from_the_elements_in_mid_gap": {"about": "The guest comes from its element at 0 K, and any atom that it replaces returns to its own, so no compound limits their chemical potentials. The Fermi level is in the middle of HSE06's gap, and each method has its own lowest charge there. The elements have r²SCAN's structures and magnetic orders in each method, but for weak moments and moves worth under 0.05 eV, and any change that r²SCAN found in a larger supercell is added in each. Unless it's noted otherwise, the r²SCAN and rev-vdW-DF2 values are VASP's, shifted by our DFT code's difference from it on single points in r²SCAN. The HSE06 value comes from the same code and supercells as its levels, with no dispersion forces. The rev-vdW-DF2 value comes from single points in VASP on r²SCAN's structures and spins, at each charge within 0.5 eV of the lowest in r²SCAN. HSE06's and rev-vdW-DF2's formation energies haven't been checked against measurements.", "r²SCAN": {"program": "VASP, shifted towards our DFT code", "charge": -1, "energy_eV": 2.12}, "HSE06": {"program": "our DFT code", "charge": -1, "energy_eV": 2.23, "by_charge_with_fermi_level_at_valence_band_top_eV": {"−1": 3.15}}, "rev-vdW-DF2": {"program": "VASP, shifted towards our DFT code", "charge": -1, "energy_eV": 1.68}, "agreement": {"on_the_sign": "they agree", "spread_eV": 0.55, "spread_as_percent_of_the_mean_size": 27}}, "explaining_quantities": {"about": "These are for the first supercell, and the charges that came out stable, except those whose energy is only an estimate. Each functional relaxes from the last one's structure, and stops once it's predicted to gain under 8 meV more (16 in r²SCAN, after its first step), so distances may be a few hundredths of an Å off its own minimum, or still the last one's. One k-point can split bonds that should be equal, by as much as 6% for a soft centre in a narrow gap, and so a splitting of that size doesn't show a real distortion. A guest's move off its site may be false too. Orbitals are Kohn–Sham ones at the supercell's one k-point, which misses the band edges, and count from that functional's own valence-band top with no correction for the cell's charge, so they aren't transition levels. The nearest atoms needn't all be bonded.", "host_band_edges_on_r²SCAN's_structure_with_the_mean_potentials_aligned": {"r²SCAN": {"valence_band_top_eV": 0.0, "conduction_band_bottom_eV": 1.45}, "HSE06": {"valence_band_top_eV": -0.2, "conduction_band_bottom_eV": 1.65}}, "host_static_permittivity_in_r²SCAN_principal_values": [11.8, 11.8, 11.8], "r²SCAN": {"moments_and_shares": "within VASP's atomic spheres", "nearest_atoms_of_the_replaced_atom_Å": {"Al": [2.45, 2.45], "Ga": [2.46, 2.46]}, "by_charge": {"-1": {"no_atom_moved_in_this_functional": true, "nearest_atoms_Å": {"Al": [2.01, 2.01], "Ga": [2.06, 2.06]}, "guest_off_its_site_Å": 0.03, "largest_move_of_a_host_atom_Å": 0.43, "the_cell's_moment_μB": 0, "highest_filled_orbital": {"eV": -0.05, "percent_on_the_guest": 2}, "lowest_empty_orbital": {"eV": 2.06, "percent_on_the_guest": 4}}}}, "HSE06": {"moments_and_shares": "Hirshfeld's and Voronoi's, in our DFT code", "nearest_atoms_of_the_replaced_atom_Å": {"Al": [2.45, 2.45], "Ga": [2.46, 2.46]}, "by_charge": {"-1": {"nearest_atoms_Å": {"Al": [2.01, 2.01], "Ga": [2.06, 2.06]}, "guest_off_its_site_Å": 0.03, "largest_move_of_a_host_atom_Å": 0.43, "the_cell's_moment_μB": 0, "highest_filled_orbital": {"eV": -0.08, "percent_on_the_guest": 2}, "lowest_empty_orbital": {"eV": 2.44, "percent_on_the_guest": 3}}}}, "DD-RSH-CAM": {"moments_and_shares": "Hirshfeld's and Voronoi's, in our DFT code", "nearest_atoms_of_the_replaced_atom_Å": {"Al": [2.45, 2.45], "Ga": [2.46, 2.46]}, "by_charge": {"-1": {"nearest_atoms_Å": {"Al": [2.01, 2.01], "Ga": [2.06, 2.06]}, "guest_off_its_site_Å": 0.04, "largest_move_of_a_host_atom_Å": 0.42, "the_cell's_moment_μB": 0, "highest_filled_orbital": {"eV": -0.08, "percent_on_the_guest": 2}, "lowest_empty_orbital": {"eV": 2.53, "percent_on_the_guest": 2}}}}}, "structure": {"host": {"relaxed_in": "r²SCAN", "relaxed_by": "our DFT code", "cell": {"a": 4.014, "c": 5.669}, "sites": [["Ga", "1a", 0, 0, 0], ["Al", "1c", 0.5, 0.5, 0.5], ["As", "2g", 0, 0.5, 0.2507]], "starting_structure": "an ordered model of a disordered alloy, made by putting other elements into a structure from the Materials Project or the Crystallography Open Database and relaxing it with the learned potential PET-OMat"}, "defect_in_r²SCAN": {"supercell_vectors_Å": [[-4.014, -8.028, -5.669], [4.014, -8.028, 5.669], [-8.028, 4.014, 5.669]], "the_16_nearest_atoms_from_the_guest_by_charge_Å": {"-1": [["Al", 1.66, 0.0, 1.13], ["Al", -1.66, 0.01, 1.14], ["Ga", 0.0, -1.67, -1.2], ["Ga", 0.0, 1.68, -1.19], ["As", 1.96, -1.95, 2.7], ["As", 1.96, 1.95, 2.71], ["As", -1.98, -1.94, 2.7], ["As", -1.98, 1.95, 2.71], ["As", 3.9, -0.02, -0.04], ["As", -3.92, 0.02, 0.02], ["As", -1.95, -1.95, -2.81], ["As", 1.93, -1.97, -2.81], ["As", 1.93, 1.98, -2.81], ["As", -0.02, -3.94, -0.06], ["As", -1.94, 1.98, -2.81], ["As", 0.02, 3.96, -0.05]]}}}, "notes": {"on all the methods": ["Charges from +1 to −1 were calculated, in a supercell of 48 atoms whose images lie 10.6 Å apart. There, at one mean-value k-point, away from Γ, VASP relaxed 20 defect structures with PBEsol, and then, with r²SCAN, the best at each charge that the defect held. A relaxation stops, often at its first step in the second functional, once it is predicted to gain under 4 meV more in the first or 8 meV in the second (16 after its first step), and that gain is counted. One that runs out of steps may have up to 50 meV left. The size correction (after Kumagai and Oba) uses a static permittivity of 11.8. Of the structures in PBEsol, 4 began from random distortions, at a charge of −1. Where PBEsol left other forms near the best there, the lowest few were relaxed in r²SCAN too. Last, one in PBEsol began from the best structure of a nearby charge. That stage found no clearly lower state that is counted.", "At a charge of −1, it has 2 Al at 2.01 Å and 2 Ga at 2.06 Å, where As had 2 Al at 2.45 Å and 2 Ga at 2.46 Å.", "Only the nearest neighbours are listed, so longer bonds may be left out.", "Every value leaves out spin–orbit coupling, which in r²SCAN narrows the host's gap by 0.10 eV (7%).", "The host was relaxed with its symmetry kept. On a coarser k-mesh that both codes took, VASP's gap with the supercell's PAW files differs from our DFT code's in HSE06 by −0.003 eV (−0.2%), and in DD-RSH-CAM by −0.003 eV (−0.2%).", "DD-RSH-CAM's share of exact exchange comes from the electronic permittivity in r²SCAN, and wasn't made self-consistent. Fitted to the screening in the random-phase approximation on r²SCAN's bands, its inverse range is 1.20 Å⁻¹.", "The search can still miss a lower structure. In 91 settled defects of a random sample, twelve further random starting structures at each charge that they held lowered the least energy at some Fermi level by over 0.1 eV in 11, in r²SCAN's first supercell. The median of those falls was 0.4 eV (17% of the gap), and the largest 1.9 eV. Counting unstable charges too, 27 of 424 states fell by over 0.1 eV. This record's values include no such further random structures.", "To scale any error here, 0.1 eV is 5.4% of this crystal's gap in HSE06. The tests and other runs of ours that the methods' notes cite mostly used earlier builds of the programs."], "on r²SCAN": ["Aligned by the mean electrostatic potential, HSE06's valence-band top lies 0.20 eV below r²SCAN's, and its conduction-band bottom 0.19 eV above r²SCAN's, whose gap is 1.45 eV with the supercell's settings. Unless it is said below, a deep level stays put while those edges move, so its depth changes by that edge's shift.", "With r²SCAN, VASP also relaxed the states that are stable or nearly so in a larger supercell, of 96 atoms whose images lie 13.9 Å apart, and corrected them likewise. That changed their energies by −0.04 eV at −1. In that cell they and the perfect crystal were last relaxed with four k-points in place of one, which by itself changed their energies by up to 0.01 eV. The results include those changes, while the structures are the first cell's. Any other charge takes the change of the nearest one that was repeated. Counting from the valence-band top, the first cell alone gave (0/−1) shallow, about 0.038 eV from the valence-band top by a hydrogen-like model.", "The level (0/−1) is shallow: no deeper state of its hole was found by a search that began in PBEsol, and a hydrogen-like model with a calculated band mass of 0.39 free-electron masses binds it by roughly 0.038 eV.", "These energies put the crystal 4 meV per atom above its competing phases of other formulas, which is within the functional's error, so it is taken as level with them, which narrows the chemical potentials' range or fixes them.", "With the Fermi level at the valence-band top, the formation energy is 3.56 eV at a charge of +1. By these runs that charge is never stable, and in a larger cell the defect may not keep it.", "The chemical potentials rest on energies at 0 K in r²SCAN, by our DFT code, of the elements, the host and any competing phases, each relaxed within its symmetry and searched for lower magnetic states in small cells. Those phases were picked from lists of known and predicted crystals by earlier calculations and learned potentials' estimates, so one may have been missed. Unmeasured cells that seem to be only the host with a little of the guest weren't counted."], "on HSE06": ["Our DFT code then relaxed the perfect cell and four of the defect's structures in HSE06, on the same lattice. The perfect cell's atoms hardly moved. The valence-band top and the gap of 1.85 eV are HSE06's by our DFT code for the crystal's own cell, whose atoms were relaxed likewise, but on a k-mesh and with its symmetry kept. That hardly changed the gap.", "At each structure's end our DFT code searched for a lower electronic state, with the net spin free. The atoms were held in that search, so it can miss a state that is lower only once they have moved. For the states that count it found none more than 0.03 eV lower.", "With r²SCAN, VASP also relaxed the states that are stable or nearly so in a larger supercell, of 96 atoms whose images lie 13.9 Å apart, and corrected them likewise. That changed their energies by −0.04 eV at −1. In that cell they and the perfect crystal were last relaxed with four k-points in place of one, which by itself changed their energies by up to 0.01 eV. HSE06 wasn't run in that cell, and its energies at those charges are given the same changes. Any other charge takes the change of the nearest one that was repeated.", "As the Fermi level rises through the gap, the defect's charge goes from 0 to −1. (0/−1) is shallow: no deeper state of its hole was found, and a hydrogen-like model with a calculated band mass of 0.39 free-electron masses binds it by roughly 0.038 eV. No positive state was found to be stable in the gap.", "Counting from the valence-band top, the study from r²SCAN's energies, in the same gap, has (0/−1) shallow, about 0.038 eV from the valence-band top by a hydrogen-like model.", "The defect's own relaxation in HSE06 gained 0.01 eV at +1, 0.01 eV at 0 and 0.00 eV at −1.", "These further numbers aren't settled. Another state at a charge of 0 isn't counted, since some of the charge is in a band. If it is counted, then by HSE06's own states, at +1, 0 and −1, (0/−1) lies 0.16 eV above the valence-band top. The energy of so spread a hole depends on the cell. At its one k-point, the perfect crystal's highest filled level lies 0.17 eV below the valence-band top, and the hole gains up to 0.12 eV by exchange with itself.", "A shallow level's depth isn't the hybrid's own, since the model takes the mass and permittivity that the study in r²SCAN used."], "on DD-RSH-CAM": ["Our DFT code then relaxed the perfect cell and four of the defect's structures in DD-RSH-CAM, on the same lattice. The perfect cell's atoms moved by up to 0.01 Å, which gained 0.01 eV, and the defect's structures were given the same moves beforehand. The valence-band top and the gap of 2.01 eV are DD-RSH-CAM's by our DFT code for the crystal's own cell, whose atoms were relaxed likewise, but on a k-mesh and with its symmetry kept. That narrowed the gap by 0.01 eV. DD-RSH-CAM's share of exact exchange falls from 100% at short range to 10% at long range, which is the inverse of the crystal's electronic permittivity, and is half way between at 0.4 Å.", "At each structure's end our DFT code searched for a lower electronic state, with the net spin free. The atoms were held in that search, so it can miss a state that is lower only once they have moved. For the states that count it found none more than 0.03 eV lower.", "With r²SCAN, VASP also relaxed the states that are stable or nearly so in a larger supercell, of 96 atoms whose images lie 13.9 Å apart, and corrected them likewise. That changed their energies by −0.04 eV at −1. In that cell they and the perfect crystal were last relaxed with four k-points in place of one, which by itself changed their energies by up to 0.01 eV. DD-RSH-CAM wasn't run in that cell, and its energies at those charges are given the same changes. Any other charge takes the change of the nearest one that was repeated.", "As the Fermi level rises through the gap, the defect's charge goes from 0 to −1. (0/−1) is shallow: no deeper state of its hole was found, and a hydrogen-like model with a calculated band mass of 0.39 free-electron masses binds it by roughly 0.038 eV. No positive state was found to be stable in the gap.", "Counting from the valence-band top, the study from r²SCAN's energies, in HSE06's gap of 1.8 eV, has (0/−1) shallow, about 0.038 eV from the valence-band top by a hydrogen-like model.", "The defect's own relaxation in DD-RSH-CAM gained 0.01 eV at +1, 0.02 eV at 0 and 0.00 eV at −1.", "These further numbers aren't settled. Another state at a charge of 0 isn't counted, since some of the charge is in a band. If it is counted, then by DD-RSH-CAM's own states, at +1, 0 and −1, (0/−1) lies 0.24 eV above the valence-band top. The energy of so spread a hole depends on the cell. At its one k-point, the perfect crystal's highest filled level lies 0.17 eV below the valence-band top, and the hole gains up to 0.19 eV by exchange with itself.", "A shallow level's depth isn't the hybrid's own, since the model takes the mass and permittivity that the study in r²SCAN used."]}, "run_times": ["HSE06 single point, with a search for lower states, in our DFT code (48 atoms): 248 s on 8 vCPUs (AMD EPYC).", "HSE06 relaxation, with a search for lower states, in our DFT code, 5 runs (48 atoms): 94 to 836 s each on 8 vCPUs (AMD EPYC, Intel Xeon).", "HSE06 band edges of the host in our DFT code, 2 runs (4 atoms): 8 to 16 s each on 16 vCPUs (Intel Xeon).", "HSE06 relaxation of the host's own cell in our DFT code (4 atoms): 9 s on 8 vCPUs (AMD EPYC).", "DD-RSH-CAM single point, with a search for lower states, in our DFT code (48 atoms): 365 s on 8 vCPUs (Intel Xeon).", "DD-RSH-CAM relaxation, with a search for lower states, in our DFT code, 5 runs (48 atoms): 262 to 1,192 s each on 8 vCPUs (AMD EPYC, Intel Xeon).", "DD-RSH-CAM band edges of the host in our DFT code, 2 runs (4 atoms): 8 to 19 s each on 16 vCPUs (AMD EPYC, Intel Xeon).", "DD-RSH-CAM relaxation of the host's own cell in our DFT code (4 atoms): 11 s on 8 vCPUs (AMD EPYC).", "HSE06 single point of a reference in our DFT code, 2 runs (2 to 4 atoms): 16 to 54 s each on 8 vCPUs (AMD EPYC).", "r²SCAN single point, with a search for lower states, in our DFT code, 2 runs (48 atoms): 40 to 41 s each on 8 vCPUs (AMD EPYC).", "r²SCAN single point of a reference in our DFT code, 2 runs (2 to 4 atoms): 4 to 5 s each on 8 vCPUs (AMD EPYC)."]}